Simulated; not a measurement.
{"formula": "SrBi2Ta2O9", "space_group": "I4/mmm", "property": "core-level binding energy in X-ray photoemission", "of": {"line": "Sr 3d5/2"}, "method": {"name": "HSE06 without the valence electrons' spin–orbit coupling, with a core electron taken out of one atom in a supercell of 112 atoms, and the valence electrons relaxed (ΔSCF)", "program": "dft", "known_error": "In our tests without moments, this calculation in HSE06 put 15 measured lines of elements past Ti too low by 0.4 to 2.8 eV, so only differences between one element's crystals should be set against measurements."}, "notes": ["The hole leaves the supercell charged. The DFT code adds 0.32 eV for its periodic images, with the electrons' permittivity of 5.2 to 5.6 that it gives in r²SCAN.", "Counted from the valence band's top, an energy tells as much of that top as of the atom's charge, and a spectrum that is counted from the Fermi level would lie higher.", "The energies are the calculation's own, with no measured line to set their scale. In the supercell, the DFT code's search for a lower state of the electrons was off. Satellites, vibrations and surfaces are left out.", "The remaining notes are on the crystal's structure and ground state.", "A real form can lie above another if it is made at high pressure or temperature. DFT can also misrank two forms, as r²SCAN puts rutile above anatase, and hcp Co above bcc.", "With spin–orbit coupling a gap in r²SCAN is usually too narrow, so it needn't be nearer the real one than the gap without."], "values": {"binding_energy_from_the_valence_band_top_eV": 129.52, "counted_from": "the valence band's top"}, "structure": {"cell": {"a": 3.905, "c": 24.673}, "sites": [["Sr", "2a", 0, 0, 0], ["Bi", "4e", 0, 0, 0.2005], ["Ta", "4e", 0, 0, 0.4138], ["O", "2b", 0, 0, 0.5], ["O", "4d", 0, 0.5, 0.25], ["O", "4e", 0, 0, 0.3377], ["O", "8g", 0, 0.5, 0.0774]], "relaxed_in": "r²SCAN", "starting_structure": "a calculated one from the Materials Project"}, "ground_state": {"method": "r²SCAN", "program": "dft", "energy_above_hull_meV_per_atom": 21, "magnetic_order": "none"}, "notes_on_the_results": {"notes": ["The same calculation in plain r²SCAN gives 131.62 eV. Part of that difference is the core's own, and alike in all of the element's crystals.", "The remaining notes are on the crystal's structure and ground state.", "The crystal lies 21 meV per atom above another structure of this formula, a measured one (COD 1525918) in space group Cmc2_1.", "Without spin–orbit coupling, a wide gap in r²SCAN of an oxide of Bi is typically within about 10% of the measured edge of absorption."]}, "run_times": {"this_property": ["HSE06 single point (14 atoms, 32 k-points): 39 s on 16 vCPUs (Intel Xeon).", "r²SCAN DFPT permittivity and Born charges with their ground state (14 atoms, 128 k-points, further k-points of its own for the field's response): 11 s on 16 vCPUs (AMD EPYC).", "pydefect, image-charge correction: 2 s on 4 vCPUs (AMD EPYC).", "HSE06 ΔSCF core-level binding energy from a ground state and a spin-polarised core-hole run (112 atoms, 4 k-points): 18 min on 32 vCPUs (AMD EPYC).", "r²SCAN single point (14 atoms, 32 k-points): 8 s on 4 vCPUs (AMD EPYC).", "r²SCAN ΔSCF core-level binding energy from a ground state and a spin-polarised core-hole run (112 atoms, 4 k-points): 1.9 min on 16 vCPUs (AMD EPYC).", "Together these used 10 vCPU-hours."]}}